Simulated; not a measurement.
{"formula": "Y4P3", "space_group": "R-3m", "property": "one free layer's structure and bands, and the energy to peel it off the crystal", "method": {"name": "r²SCAN+rVV10", "program": "dft", "known_error": "Layers with moments or a Hubbard U are all but untested against measurement, and in our tests of r²SCAN+rVV10 on others its exfoliation energies lay within the wide scatter of measurements for three crystals and 35% under the one measurement for a fourth, and of gapless layers only graphene has been compared, whose work function it put 0.3 eV too low."}, "notes": ["The layer's values leave out spin–orbit coupling.", "r²SCAN can give a metal moments that the real one lacks, so the layer's may be false, and so may the bands that it has with them.", "The layer was relaxed with about 14 Å of vacuum between its images, keeping its symmetry, and wasn't tested for distortions or unstable vibrations. Its cell is converged to about 0.3% by its stress, with any steps made between relaxations in fixed cells.", "The space group and the ground state are the bulk crystal's, as are the sizes of the errors in the later notes, though their warnings about the method hold for the layer too."], "caution": "Some of these results are doubtful; see the notes after them.", "structure": {"free_layer": {"layer_group_in_its_standard_setting": "p-3m1", "cell": {"a": 3.979, "b": 3.979, "gamma": 120.0}, "columns": ["element", "x", "y", "height_Å", "moment_within_its_sphere_μB"], "atoms": [["Y", 0.0, 0.0, -4.74, 0.18], ["Y", 0.6667, 0.3333, -1.579, 0.02], ["Y", 0.3333, 0.6667, 1.579, 0.02], ["Y", 0.0, 0.0, 4.74, 0.18], ["P", 0.3333, 0.6667, -3.299, 0.01], ["P", 0.0, 0.0, 0.0, 0.0], ["P", 0.6667, 0.3333, 3.299, 0.01]], "relaxed_in": "r²SCAN+rVV10"}, "bulk_crystal": {"cell": {"a": 3.987, "c": 38.052}, "sites": [["Y", "6c", 0, 0, 0.1251], ["Y", "6c", 0, 0, 0.3749], ["P", "3a", 0, 0, 0], ["P", "6c", 0, 0, 0.247]], "relaxed_in": "r²SCAN+rVV10", "starting_structure": "a calculated one from the Alexandria database"}}, "values": {"exfoliation_energy_meV_per_Å2": 111.7, "exfoliation_energy_meV_per_atom": 220, "layer_band_gap_eV": 0.0, "layer_states_at_fermi_level_per_eV_per_atom": 0.25, "layer_work_function_eV": 3.41, "layer_magnetic_order": "ferromagnetic", "layer_net_moment_μB_per_formula_unit": 2.07, "layer_thickness_between_outermost_nuclei_Å": 9.48, "layer_strain_when_freed_percent": -0.2, "layer_spacing_in_the_crystal_Å": 12.68, "shortest_contact_between_layers_Å": 3.91}, "ground_state": {"method": "r²SCAN+rVV10", "program": "dft", "energy_above_hull_meV_per_atom": 26, "magnetic_order": "none"}, "notes_on_the_results": {"notes": ["Those differ slightly, which adds to the error of any difference between the runs, and can by itself fail a check.", "Unlike the crystal, the free layer has moments, from a start with parallel spins, which alone was tried.", "The shortest contact between the crystal's layers is Y–Y, which may be partly a chemical bond, unlike those in the van der Waals crystals of our tests."]}, "run_times": {"this_property": ["r²SCAN+rVV10 single point, 8 runs (7 atoms): from 7 s (196 k-points, spin-polarised, cell with vacuum) to 16 s (1,176 k-points) on 16 vCPUs (AMD EPYC), summing to 98 s.", "r²SCAN+rVV10 single point (7 atoms, 196 k-points, cell with vacuum): 18 s on 4 vCPUs (AMD EPYC).", "r²SCAN+rVV10 relaxation in a fixed cell, 3 runs (7 atoms, 196 k-points, spin-polarised, cell with vacuum, 4 steps): 10 to 12 s each on 16 vCPUs (AMD EPYC), summing to 34 s.", "r²SCAN+rVV10 single point with band energies (7 atoms, 196 k-points, bands at 121 k-points, spin-polarised, cell with vacuum): 12 s on 16 vCPUs (AMD EPYC).", "Together these used 40 vCPU-minutes."]}}